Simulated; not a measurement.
{"material": "amorphous Mg₅₀Si₅₀ oxynitride with 40% N", "nominal_atomic_percent": {"Mg": 22.22, "N": 22.22, "O": 33.33, "Si": 22.22}, "how_its_cells_were_made": "The learned potential PET-MAD-S 1.6 cooled 6 melts of about 99 atoms (starting temperature 3700 to 4000 K) at 82 to 87 K/ps, with its pressure corrected to DFT's, to 45% of their starting temperature, and then to 300 K in a few ps. VASP, in r²SCAN+rVV10 without spin, then relaxed each glass's atoms and volume at 0 K. Springs kept the hot anions from pairing. So fast a quench leaves more disorder than a real glass has, and the composition may really crystallise or unmix.", "cell": "Number 1 of 6. One cell's values scatter about the glass's.", "atoms_in_the_cell": {"Mg": 22, "N": 22, "O": 33, "Si": 22}, "structure": {"method": "A learned potential's quench, last relaxed in r²SCAN+rVV10 by our DFT code.", "cubic_cell_side_angstrom": 10.458, "positions_angstrom": {"Mg": [[1.32, 3.2, 10.13], [6.27, 1.12, 0.93], [8.71, 5.06, 1.92], [4.81, 7.83, 6.67], [5.76, 6.29, 1.65], [3.72, 1.76, 3.1], [3.53, 0.8, 10.13], [1.48, 0.42, 5.61], [2.17, 5.44, 2.46], [7.35, 7.02, 4.2], [4.37, 8.85, 1.97], [6.79, 3.3, 3.53], [8.74, 9.01, 0.98], [4.26, 5.7, 9.4], [8.4, 9.97, 8.86], [6.71, 4.16, 0.02], [1.2, 9.67, 1.51], [7.25, 0.43, 5.6], [10.36, 8.42, 6.69], [10.17, 1.63, 7.69], [0.6, 5.29, 5.21], [9.6, 5.01, 7.93]], "N": [[1.29, 6.72, 3.92], [5.2, 10.3, 3.32], [1.87, 6.74, 9.71], [4.4, 7.67, 10.45], [9.92, 0.82, 3.34], [2.22, 9.65, 10.01], [10.04, 8.55, 2.46], [6.05, 2.96, 9.01], [0.29, 5.86, 1.58], [8.07, 2.44, 4.95], [10.3, 9.95, 7.95], [5.33, 10.0, 6.0], [3.33, 3.1, 9.53], [7.07, 0.64, 7.66], [8.11, 1.36, 9.99], [0.61, 9.2, 4.89], [7.68, 3.11, 1.68], [8.64, 2.97, 7.78], [8.04, 9.43, 4.34], [8.08, 6.28, 8.15], [7.35, 8.5, 9.94], [7.48, 5.91, 0.54]], "O": [[4.76, 3.4, 3.7], [2.88, 5.3, 7.65], [10.19, 10.12, 0.21], [1.9, 1.18, 2.12], [4.19, 3.22, 6.89], [7.49, 10.33, 1.86], [6.4, 5.32, 3.52], [4.03, 5.95, 2.82], [2.06, 4.09, 5.44], [5.28, 9.05, 8.34], [4.89, 4.71, 0.58], [9.66, 7.26, 10.01], [2.51, 8.8, 2.64], [9.5, 4.56, 5.98], [2.46, 3.81, 1.42], [6.9, 4.55, 6.34], [5.16, 10.11, 0.27], [9.04, 6.23, 3.55], [1.04, 1.49, 9.16], [10.3, 2.42, 1.04], [4.32, 5.44, 5.4], [2.97, 7.91, 7.92], [6.58, 7.15, 5.95], [4.35, 1.01, 8.24], [3.36, 8.58, 5.01], [0.21, 4.75, 9.55], [0.12, 1.73, 5.83], [5.37, 6.2, 7.94], [0.16, 3.13, 3.54], [0.64, 6.6, 7.06], [4.5, 2.05, 1.24], [6.3, 8.03, 2.66], [3.13, 0.76, 4.74]], "Si": [[9.7, 9.58, 3.79], [4.27, 10.05, 4.74], [6.78, 9.57, 3.11], [3.85, 3.45, 0.65], [1.96, 6.58, 7.98], [7.42, 2.08, 8.57], [6.76, 6.03, 7.13], [4.51, 2.69, 8.39], [0.51, 1.88, 2.47], [4.82, 5.03, 3.89], [0.37, 6.16, 10.4], [1.94, 8.28, 4.11], [5.5, 0.02, 7.56], [0.71, 10.33, 9.37], [3.34, 4.45, 6.28], [10.37, 6.93, 2.87], [8.22, 3.61, 6.25], [8.7, 2.16, 0.83], [5.67, 8.76, 9.92], [8.01, 6.88, 9.73], [9.69, 2.09, 4.52], [2.91, 8.16, 9.67]]}}, "density": {"method": "The volume that VASP's r²SCAN+rVV10 gave after the learned potential's quench.", "known_error": "It was 4% from the measured density (root mean square) in 45 oxide glasses and dense films.", "g_per_cm3": 2.89}, "thermal_conductivity": {"method": "Calculated by the harmonic theory of Allen and Feldman, in r²SCAN+rVV10 without spin, by our plane-wave PAW DFT code. That relaxed the cell's atoms again at its volume, to 0.003 eV/Å, and found its force constants by perturbation theory, at 500 eV and Γ. They were interpolated to 4×4×4 wavevectors, with the long-ranged forces of the Born charges. A mode's diffusivity sums its couplings to the others by the heat flux, and we gave that sum's delta function a Gaussian's standard deviation of 1.5 meV, which is four spacings of the lower half of the modes. The modes have Bose–Einstein statistics, and the structure is frozen at every temperature. Anharmonicity, the long free paths of sound waves, any electrons' heat and a film's interfaces are left out.", "known_error": "It usually reads low, and it failed its check on films. For about 55 bulk oxide glasses at room temperature, it gave a median 0.8 of the measured value, and 0.65 to 1.1 for eight in ten. About a quarter of those were measured as diffusivities, which we multiplied by our own heat capacities. For 19 oxide and nitride films the median was 0.8 too, but that range was 0.5 to 1.6, and it predicted the changes between one laboratory's films no better than assuming none. In–Zn and In–Ga–Zn oxides read 0.45 to 0.75, and no oxide of Hf or Zr could be checked. Other temperatures are nearly unchecked, and the cold values can be much lower still, as Si₃N₄'s was at 100 K.", "at_300_k_w_per_m_k": 1.21, "along_x_y_and_z_at_300_k_w_per_m_k": [1.3, 1.08, 1.25], "by_temperature_w_per_m_k": {"100 K": 0.534, "150 K": 0.798, "200 K": 0.984, "250 K": 1.12, "300 K": 1.21, "400 K": 1.33, "500 K": 1.41, "600 K": 1.45}}, "dielectric_response": {"method": "Perturbation theory in r²SCAN+rVV10 by our DFT code, on a shifted 2×2×2 mesh, with the ions' part from the harmonic modes at Γ. One soft mode can dominate that part in a cell.", "known_error": "These weren't themselves checked against measurements. In 356 oxide cells both constants were a median 2% above those of a method in VASP, whose static constant erred by about 25% against measured oxides. That one was 1.6 to 1.8 times too high for five of nine films with much La or Zr, and only 0.4 to 0.6 of the four highest measured constants, those of Nb₂O₅, SrTa₂O₆, LaLuO₃ and a bismuth borate.", "electronic_dielectric_constant": 3.19, "static_dielectric_constant": 9.58, "mean_born_charges_e": {"Mg": 2.04, "N": -2.2, "O": -1.87, "Si": 2.97}}, "run_times": ["r²SCAN+rVV10 relaxation, perturbation theory with a field and Allen–Feldman sums in our DFT code (99 atoms): 393 s on 16 vCPUs (AMD EPYC)."]}